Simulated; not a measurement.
{"step": "CH3NHCH* → CH3NHC* + H*", "face": "Ru(10-11)", "about": "Part of a network of reactions for the thermal atomic layer deposition of Ru on itself. The slab was cut from the crystal at rev-vdW-DF2's lattice (a = 2.711, c = 4.276 Å), and is 6.5 Å thick, with its lowest 50% of atoms held. In rev-vdW-DF2 its surface energy is 10% above that of the lowest face that was tried, (0001). In rev-vdW-DF2's tests of this slab with Cl, CO and an adatom, a finer k-mesh than the energies' moved an energy of adsorption by up to 0.02 eV (1.0%), a wider cell (where the site was the same) by 0.008 eV (0.4%), and more held layers by 0.09 eV (4.8%), where the percentages are of those energies' mean size.", "method": "Plane-wave PAW DFT in our DFT code. rev-vdW-DF2 made the structures and vibrations, from starts that learned potentials proposed, and r²SCAN+rVV10, optB88-vdW and RPBE are single points on those structures. optB88-vdW is close kin to rev-vdW-DF2, so their agreement shows little, and RPBE has no dispersion, so it binds large fragments too weakly. A star marks what is adsorbed. Each fragment is alone in its cell on a clean face, where a film that grows is crowded and rough. Energies are electronic, with no zero-point energy unless they say so. The slab is Ru56, with its lowest 28 atoms held, in a cell of 0.93 nm² by 25 Å, with a dipole correction. Its k-mesh is 2×2 shifted for structures and 3×3 for energies, which are extrapolated from a Gaussian smearing of 0.2 eV. Each energy had a search for lower electronic states. rev-vdW-DF2's also tested for a magnet, and the other methods have spin only where it found one. Wavenumbers are with the slab held still, so by the reduced mass the stretch of a bond to one of its atoms is too low, by up to about half where that atom is much the lighter. Reactants and products are each at their lowest found, and apart, from runs that aren't among those timed here. Atoms count as bonded within 1.22 times the sum of their covalent radii plus 0.1 Å, and hollows of different stacking aren't told apart.", "search": "The learned potential PET-MAD began 18 scans and 40 guesses with the bonds half made, and refined the lowest, which it also tried at 24 other places. Another learned potential climbed from 32 copies of the lowest tops. DFT tried 3 of the lowest paths, and a lower one may exist. Moves between sites and conformers are taken to be faster than the step. One calculator jumped between all these structures, which is the likely cause of any warning on its trajectory's energy.", "known_errors": ["Against 15 barriers of small molecules on Ru, Rh, Ir and NiAl, derived from measurements (three are those of functionals that match molecular beams, one of them RPBE), the mean absolute error was 0.41 eV (46% of the mean size) in rev-vdW-DF2, 0.50 (55%) in r²SCAN+rVV10, 0.35 (39%) in optB88-vdW and 0.16 (18%) in RPBE. On average rev-vdW-DF2 put the 7 from the gas 0.56 eV (77%) too low, the 5 splittings on the surface 0.29 eV (31%) too low and the 3 recombinations 0.28 eV (22%) too high. In rev-vdW-DF2, 29 differences between them of over 0.2 eV (0.87 on average) were 58% off, and 86% had the right sign. So rev-vdW-DF2 missed our pass mark (0.2 eV and 25%, with differences under 50% off and 85% right in sign). RPBE met it. Trends between faces are barely tested. No measured case had a halogen, a precursor or a large ligand, or was on Mo or a silicide.", "A random 162 steps were searched again on PET-MAD alone, about three times as hard and from another seed. In rev-vdW-DF2 its top was over 0.1 eV lower (about 14% of a typical barrier) in 24, and that much higher in 11. Only 10 of the lower ones were converged saddles that lead to the products, and those were at most 0.5 eV lower.", "As a test of the program alone, VASP made r²SCAN+rVV10 single points on the same structures for 1099 steps of smaller fragments without spin. Its barriers differed from our DFT code's by a mean 0.004 eV (0.6% of their mean size), and by at most 0.03."], "outcome": "The top is a saddle that was converged on DFT's forces, with a negative curvature along its mode. DFT relaxations from its two sides gave the structures before and after it. Those could stop at 0.05 eV/Å, so either may be a shelf and no true minimum.", "top_above_the_reactants_eV": {"rev-vdW-DF2": 0.36, "r²SCAN+rVV10": 0.3, "optB88-vdW": 0.43, "RPBE": 0.36, "range": "0.13 eV, 36% of their mean size (0.13 eV without RPBE)"}, "reaction_energy_eV": {"rev-vdW-DF2": -0.63, "r²SCAN+rVV10": -0.74, "optB88-vdW": -0.52, "RPBE": -0.58, "range": "0.22 eV, 36% of their mean size (0.22 eV without RPBE)", "signs": "agree"}, "rates": {"about": "By transition-state theory, at kT/h over the highest in free energy of the top and the two sides, with no tunnelling, diffusion or count of equivalent paths. Where two fragments meet, a constant is per site, and is to be multiplied by both coverages. The adsorbate's atoms vibrate harmonically on a rigid slab, with imaginary modes and those under 50 cm⁻¹ raised to that, which understates the entropy of what is loosely bound.", "°C": [200, 300, 400], "forward": {"rev-vdW-DF2_zero_point_change_to_the_top_eV": -0.14, "rev-vdW-DF2_prefactor_over_the_top_at_300_°C_per_s": "1.8e+13", "log10_rate_constant_per_s": {"rev-vdW-DF2": [10.8, 11.3, 11.7], "r²SCAN+rVV10": [11.4, 11.8, 12.1], "optB88-vdW": [10.0, 10.7, 11.1], "RPBE": [10.8, 11.3, 11.7], "range": [1.4, 1.1, 1.0], "range_without_RPBE": [1.4, 1.1, 1.0]}}, "backward": {"rev-vdW-DF2_zero_point_change_to_the_top_eV": 0.0, "rev-vdW-DF2_prefactor_over_the_top_at_300_°C_per_s": "6.2e+12", "log10_rate_constant_per_s": {"rev-vdW-DF2": [2.2, 4.1, 5.4], "r²SCAN+rVV10": [1.6, 3.6, 5.0], "optB88-vdW": [2.6, 4.4, 5.7], "RPBE": [2.8, 4.6, 5.8], "range": [1.2, 1.0, 0.8], "range_without_RPBE": [1.0, 0.8, 0.7]}}}, "in_rev-vdW-DF2": {"apart": {"CH3NHCH*": "C to 2 Ru; N to 1 Ru", "CH3NHC*": "C to 4 Ru; N to 1 Ru", "H*": "H to 3 Ru"}, "along_the_path": {"before": {"eV_against_the_top_on_the_structures_mesh": -0.16, "parting_C1–H2_Å": 1.15, "bonded": "C to 3 Ru; N to 1 Ru"}, "top": {"eV_against_the_top_on_the_structures_mesh": 0.0, "parting_C1–H2_Å": 1.5, "bonded": "C to 3 Ru; H to 1 Ru; N to 1 Ru"}, "after": {"eV_against_the_top_on_the_structures_mesh": -0.74, "parting_C1–H2_Å": 3.56, "bonded": "C to 3 Ru; H to 2 Ru; N to 1 Ru"}}, "at_the_top": {"bonds_to_the_slab_Å": {"C1–Ru(s)": [2.01, 2.01, 2.1], "H2–Ru(s)": [1.69], "N3–Ru(s)": [2.28]}, "own_bonds_Å": {"C1–N3": 1.39, "N3–H4": 1.02, "N3–C5": 1.47, "C5–H6": 1.1, "C5–H7": 1.1, "C5–H8": 1.1}, "bader_charge_e": -0.31, "bader_charges_e": {"C1": -0.04, "H2": -0.05, "N3": -1.04, "H4": 0.4, "C5": 0.31, "H6": 0.06, "H7": 0.04, "H8": 0.02}, "work_function_eV": {"clean": 5.2, "with_it": 4.12}, "d_band_centre_of_the_bonded_atoms_when_clean_eV": -1.38, "largest_move_of_a_slab_atom_Å": 0.15, "wavenumbers_cm-1": "722i 97 108 174 246 262 369 438 481 637 746 944 1097 1111 1209 1376 1398 1432 1443 1765 2936 3020 3052 3378", "structure_Å": "C1 0.00 0.00 1.25; H2 0.44 -1.35 1.74; N3 0.36 0.92 2.23; H4 -0.41 1.51 2.56; C5 1.40 0.65 3.23; H6 2.24 0.15 2.74; H7 1.73 1.60 3.66; H8 1.00 -0.01 4.03; Ru(s) -1.34 0.07 -0.24; Ru(s) 0.91 1.50 0.09; Ru(s) 0.89 -1.39 0.11"}}, "run_times": ["a search for a fragment's poses with the learned potential PET-MAD (64 atoms): 234 s on 16 vCPUs (AMD EPYC).", "a search for a step's saddles with the learned potential PET-MAD (64 atoms): 701 s on 16 vCPUs (Intel Xeon).", "rev-vdW-DF2 search for a saddle and its ends in our DFT code, with the learned potential PET-MAD choosing the steps (64 atoms): 804 s on 16 vCPUs (AMD EPYC).", "rev-vdW-DF2 relaxation of a slab in our DFT code (56 atoms): 27 s on 16 vCPUs (AMD EPYC).", "rev-vdW-DF2 single point on a slab in our DFT code, with a search for lower electronic states, 3 runs (56 to 64 atoms): 19 to 386 s each on 16 vCPUs (AMD EPYC).", "r²SCAN+rVV10 single point on a slab in our DFT code, with a search for lower electronic states, 2 runs (56 to 64 atoms): 107 to 160 s each on 16 vCPUs (AMD EPYC).", "optB88-vdW single point on a slab in our DFT code, with a search for lower electronic states, 2 runs (56 to 64 atoms): 65 to 68 s each on 16 vCPUs (AMD EPYC, Intel Xeon).", "RPBE single point on a slab in our DFT code, with a search for lower electronic states, 2 runs (56 to 64 atoms): 29 to 40 s each on 16 vCPUs (AMD EPYC).", "searches for saddles and their ends with a learned potential, and not DFT (64 atoms): 21 s on one shared H100.", "rev-vdW-DF2 force constants of an adsorbate by finite differences in our DFT code, 2 runs (64 atoms): 479 to 594 s each on 16 vCPUs (Intel Xeon)."]}